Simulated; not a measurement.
{"formula": "FeRh4Al3", "space_group": "P4/mmm", "property": "orbital make-up of the electronic states", "method": {"name": "r²SCAN, with Löwdin's projections of the states", "program": "our DFT code", "known_error": "In our tests on 61 crystals, our DFT code and VASP agreed within 0.05 eV on a centre and 1 point on a share nine times in ten, but another choice of orbitals often changes a share by 10 to 60% of itself, and typically moves a centre by 0.1 eV, or by 0.3 for an early metal's d and 0.7 for a metal's p."}, "notes": ["Our DFT code projects the states on free atoms' orbitals, made orthogonal by Löwdin's method, and our own script averages over energy, so counts and shares are approximate.", "A shell's centre is the mean energy of the middle 80% of its filled states, over all its element's atoms, and its marks are the means around their 10% and 90% points. Its count includes its share of the bonds, so a formally empty shell has one too.", "Energies are from the Fermi level, and states are counted down to −12 eV, or −17 for Al 3p. A shell may have gaps between its marks, so its centre is a mean and needn't be a level. Weight in a distant band can pull a mark far out, and the centre too.", "Densities of states are of both spins, and are converged to about 5%, except beside narrow peaks and in dips. Those at the Fermi level are averaged over about 0.1 eV, so beside a steep edge they take in its tail.", "The rest of the states lies in shells that aren't named, such as most elements' outer s, or in no orbital, as between the atoms. Most metals' empty p shells aren't projected on, so their neighbours' counts and shares take in part of that weight.", "The remaining notes are on the crystal's structure and ground state.", "r²SCAN puts the magnetic metals Cr, Fe and Co too low in energy beside many of their compounds, so one that has been made can seem unstable, most of all where that element is among its competing phases.", "r²SCAN can give a metal moments that are too large, or that the real one lacks, and can choose the wrong order."], "caution": "The crystal's structure or ground state is in some doubt; see the notes after the results.", "values": {"filled_shells": {"Fe 3d": {"electrons_per_atom": 6.4, "centre_eV": -4.15, "lower_mark_eV": -5.8, "upper_mark_eV": -1.6}, "Rh 4d": {"electrons_per_atom": 8.5, "centre_eV": -3.39, "lower_mark_eV": -5.7, "upper_mark_eV": -1.6}, "Al 3p": {"electrons_per_atom": 2.1, "centre_eV": -4.56, "lower_mark_eV": -7.7, "upper_mark_eV": -1.6}}, "states_at_the_fermi_level_per_eV_per_atom": 0.25, "mean_states_per_eV_per_atom_in_ranges_from_the_fermi_level": {"−1.5 to 0 eV": 0.32, "−0.3 to 0 eV": 0.23, "0 to 0.3 eV": 0.27, "0 to 1.5 eV": 0.65}, "shares_at_the_fermi_level_percent": {"Rh 4d": 56, "Fe 3d": 24, "Al 3p": 14, "the rest": 6}, "states_at_the_fermi_level_per_eV_per_atom_of_its_element": {"Fe 3d": 0.47, "Rh 4d": 0.28, "Al 3p": 0.092}}, "structure": {"cell": {"a": 4.216, "c": 5.965}, "sites": [["Fe", "1a", 0, 0, 0], ["Rh", "4i", 0, 0.5, 0.2506], ["Al", "1b", 0, 0, 0.5], ["Al", "1c", 0.5, 0.5, 0], ["Al", "1d", 0.5, 0.5, 0.5]], "relaxed_in": "r²SCAN", "starting_structure": "a calculated one from the Alexandria database"}, "ground_state": {"method": "r²SCAN", "program": "our DFT code", "energy_above_hull_meV_per_atom": 6, "magnetic_order": "antiferromagnetic"}, "notes_on_the_results": {"notes": ["Within 1.5 eV of the Fermi level the density of states, per eV and atom and averaged over about 0.1 eV, is highest (0.86) at +0.65 eV. It stays above half of that from +0.28 to +1.48 eV. Within 1.5 eV of the Fermi level it is lowest (0.18) at −0.40 eV.", "The remaining notes are on the crystal's structure and ground state.", "The crystal lies 6 meV per atom above another structure of this formula, one from our own calculations in space group Im-3m."]}, "run_times": {"this_property": ["Our DFT code, r²SCAN single point with density of states (16 atoms, 243 k-points, 1,536-point k-mesh for the density of states, spin-polarised): 27 s on 16 vCPUs (AMD EPYC)."]}}